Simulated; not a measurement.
{"formula": "RuS2", "space_group": "Pa-3", "property": "point defect", "of": {"defect": "S vacancy"}, "method": {"name": "HSE06 supercell at one k-point, with the atoms held where r²SCAN left them after a search in PBEsol, and corrected for its size", "program": "VASP 6.6.1, with our DFT code for the band gap and the permittivities, and pydefect 0.10.1 for the correction", "known_error": "Seven anion vacancies' levels were 0.5 eV from measured ones on average."}, "caution": "Some of these results are doubtful; see the notes after them.", "structure": {"cell": {"a": 5.632}, "sites": [["Ru", "4a", 0, 0, 0], ["S", "8c", 0.3879, 0.3879, 0.3879]], "relaxed_in": "r²SCAN", "starting_structure": "a measured one from the Crystallography Open Database"}, "values": {"host_band_gap_eV": 1.73, "stable_charges": [2, 1, 0], "transition_levels": [{"charges": "+2/+1", "above_valence_band_eV": 0.46, "below_conduction_band_eV": 1.27}, {"charges": "+1/0", "above_valence_band_eV": 0.64, "below_conduction_band_eV": 1.1}]}, "ground_state": {"method": "r²SCAN", "program": "our DFT code", "energy_above_hull_meV_per_atom": 0, "magnetic_order": "none"}, "notes_on_the_results": {"notes": ["Charges from +2 to −2 were calculated, in a supercell of 48 atoms whose images lie 9.8 Å apart. There, at one mean-value k-point, away from Γ, VASP relaxed 15 defect structures with PBEsol, and then, with r²SCAN, the best at each charge that the defect held. A relaxation stops, often at its first step in the second functional, once it is predicted to gain under 4 meV more in the first or 8 meV in the second, and that gain is counted. One that runs out of steps may have up to 50 meV left. The size correction (after Kumagai and Oba) uses a static permittivity of 17.5.", "VASP then ran HSE06 on four of the defect's structures and on the perfect cell, with the atoms held. Those are the states that were stable in r²SCAN or might become so, and the hybrid hasn't tested any other charge. The valence-band top is the perfect cell's highest level, moved by r²SCAN's step from its k-point to the true top, and the gap of 1.7 eV is HSE06's by our DFT code.", "As the Fermi level rises through the gap, the defect's charge goes from +2 to +1, then 0. (+2/+1) lies 0.46 eV above the valence-band top and 1.27 eV below the conduction-band bottom. (+1/0) lies 0.64 eV above the valence-band top and 1.10 eV below the conduction-band bottom. No negative state was found to be stable in the gap (though the crossing (0/−1) lies only 0.35 eV inside the conduction band).", "Counting from the valence-band top, the study from r²SCAN's energies, in the same gap, has (+2/+1) at 0.68 eV; (+1/0) at 0.80 eV.", "At a charge of 0, its nearest S (at first 2.19 Å away) moves about 0.35 Å inwards, and its 3 nearest Ru (at first 2.36 Å away) move about 0.05 Å outwards. At a charge of +1, with one unpaired electron and 91% of the atoms' spin on three Ru and one S, its nearest S (at first 2.19 Å away) moves about 0.05 Å inwards, and its 3 nearest Ru (at first 2.36 Å away) move about 0.05 Å outwards. At a charge of +2, its nearest S (at first 2.19 Å away) moves about 0.1 Å outwards, and its 3 nearest Ru (at first 2.36 Å away) move about 0.1 Å outwards.", "At a charge of +2, HSE06 leaves a force of 1.0 eV/Å, net of any in the perfect cell, on an atom, so that state might gain up to some tenths of an eV by relaxing.", "The charge +1 is stable by only 0.09 eV, which is within this method's error, so it may not be stable at all.", "The remaining notes are on the crystal's structure and ground state.", "An estimate puts this formula's other structure higher. It rests on a stored DFT result in ABINIT's r²SCAN, shifted by a fit to the scale of our DFT code's r²SCAN. Only the shift depends on a structure that a learned potential relaxed.", "At its size, the gap in r²SCAN is typically 20 to 40% too narrow, by our tests, and can be under half the real one."]}, "run_times": {"this_property": ["Our DFT code, r²SCAN single point (12 atoms, 54 k-points): 6 s on 4 vCPUs (AMD EPYC).", "Our DFT code, HSE06 single point with band energies (12 atoms, 5×5×5 k-mesh, bands at 3 k-points): 54 s on 16 vCPUs (AMD EPYC).", "Our DFT code, r²SCAN single point with band energies (12 atoms, 5×5×5 k-mesh, bands at 4 k-points): 6 s on 4 vCPUs (AMD EPYC).", "Our DFT code, r²SCAN DFPT Γ-point phonons, permittivity and Born charges with their ground state (12 atoms, 128 k-points, further k-points of its own for the field's response): 30 s on 16 vCPUs (AMD EPYC).", "pydefect, finite-size charge corrections, 19 runs: 2 to 3 s each on 4 vCPUs (AMD EPYC), summing to 48 s.", "Its runs, timed or not, include those on the perfect crystal, and the semilocal search for the defect's structures."]}}